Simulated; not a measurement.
{"formula": "Mg4HgS5", "space_group": "R3m", "property": "point defect", "of": {"defect": "Li on Mg's site", "site": ["Mg", "3a", 0, 0, 0]}, "method": {"name": "r²SCAN supercell at one k-point, searched from several starting structures in PBEsol, corrected for its size, and set against HSE06's band edges", "program": "VASP 6.6.1, with our DFT code for the band edges and the permittivity, and pydefect 0.10.1 for the correction", "known_error": "Twenty-four acceptors' levels were 0.26 eV from measured ones on average, and mostly too deep; formation energies were 0.5 eV off for Schottky and Frenkel pairs, nearly all in halides, and a like calculation of neutral oxygen vacancies was 0.8 eV off."}, "notes": ["The remaining notes are on the crystal's structure and ground state.", "The gap in r²SCAN is typically 20 to 30% too narrow, by our tests."], "caution": "Some of these results are doubtful; see the notes after them.", "values": {"host_band_gap_eV": 2.28, "stable_charges": [0, -1], "transition_levels": [{"charges": "0/-1", "above_valence_band_eV": 0.38, "below_conduction_band_eV": 1.9}], "formation_energy_with_fermi_level_at_valence_band_top_eV": {"+1": 0.98, "0": 0.86, "-1": 1.24}, "formation_energy_with_fermi_level_in_mid_gap_eV": 0.1, "growth_for_these_energies": {"favours_the_defect": "most", "chemical_potentials_from_elements_at_0_K_eV": {"Li": -2.27, "Mg": -3.35}, "in_equilibrium_with": ["the phases into which the crystal would decompose, in its place", "elemental S", "solid MgS from the Materials Project", "solid Li₂S from the Materials Project"]}, "unpaired_electrons": {"0": 1, "-1": 0}}, "structure": {"cell": {"a": 4.044, "c": 49.432}, "sites": [["Mg", "3a", 0, 0, 0], ["Mg", "3a", 0, 0, 0.1969], ["Mg", "3a", 0, 0, 0.3988], ["Mg", "3a", 0, 0, 0.7978], ["Hg", "3a", 0, 0, 0.597], ["S", "3a", 0, 0, 0.1472], ["S", "3a", 0, 0, 0.3492], ["S", "3a", 0, 0, 0.5454], ["S", "3a", 0, 0, 0.7482], ["S", "3a", 0, 0, 0.9505]], "relaxed_in": "r²SCAN", "starting_structure": "a calculated one from the Alexandria database"}, "ground_state": {"method": "r²SCAN", "program": "our DFT code", "energy_above_hull_meV_per_atom": 38, "magnetic_order": "none"}, "notes_on_the_results": {"notes": ["Charges from +1 to −1 were calculated, in a supercell of 70 atoms whose images lie 10.7 Å apart. There, at one mean-value k-point, away from Γ, VASP relaxed 13 defect structures with PBEsol, and then, with r²SCAN, the best at each charge that the defect held. A relaxation stops, often at its first step in the second functional, once it is predicted to gain under 4 meV more in the first or 8 meV in the second, and that gain is counted. One that runs out of steps may have up to 50 meV left. The size correction (after Kumagai and Oba) uses a static permittivity of 7.3 to 8.7 by axis. Of three sites it is on the one that is lowest at a charge of −1, by 0.02 and 0.05 eV in PBEsol. Its other charges were started only there, and on another site its levels may differ. Of the four sites that Mg has, only three were calculated.", "Aligned by the mean electrostatic potential, HSE06's valence-band top lies 0.40 eV below r²SCAN's, and its conduction-band bottom 0.17 eV above r²SCAN's, whose gap is 1.72 eV with the supercell's settings. These values leave out spin–orbit coupling, which narrows the ground state's gap by 0.03 eV. Unless it is said below, a deep level stays put while those edges move, so its depth changes by that edge's shift.", "No positive state was found to be stable in the gap (though the crossing (+1/0) lies only 0.12 eV inside the valence band).", "At a charge of −1, it has 4 S at 2.45 Å, where Mg had 4 S at 2.46 Å. At a charge of 0, with one unpaired electron and 80% of the atoms' spin on seven S, it has 4 S at 2.42 to 2.48 Å, where Mg had 4 S at 2.46 Å.", "At a charge of +1 it or the atoms near it can rearrange, but the best such structure that was found misses being stable by 0.12 eV where it comes nearest: it has 4 S at 2.34 to 2.53 Å, where Mg had 4 S at 2.46 Å, and lies 0.5 Å off the site, and 2 S atoms have moved 0.9 to 1.0 Å off their sites, and two S have formed a bond of 2.11 Å.", "These energies put the crystal 38 meV per atom above its competing phases of other formulas, so it is taken as level with them, which narrows the chemical potentials' range or fixes them.", "The following capture's numbers are only for information, and aren't settled, since its level may in truth be shallow. At a charge of 0 the defect can capture an electron from the conduction-band bottom, which frees 1.90 eV. The atoms then move, by 1.1 amu^½ Å in mass-weighted distance, and give 0.20 eV to phonons, so the emission peaks at 1.70 eV. Of that relaxation, 0.12 eV is the correction for the cell's size, mostly for the ions' polarisation beyond it. The motion and its forces are only those within the cell. By the forces that set off that motion, the phonons' mean energy is 42 meV, and so the Huang–Rhys factor is 4.8. That makes the band 0.22 eV wide at half its height in the cold, and 0.26 eV at 300 K. The two states' parabolas cross 3.6 eV up, which is the classical barrier to capture without light. Any error in HSE06's gap passes into these energies.", "With the Fermi level less than 1.04 eV below the conduction-band bottom its energy is below zero, so it would form until it had pushed the Fermi level back.", "The depth of the level (0/−1) is nearly all the valence-band top's move to HSE06's and the size correction, so it may in truth be shallow. Only the nearest neighbours are listed, so longer bonds may be left out."]}, "run_times": {"this_property": ["Our DFT code, r²SCAN single point (10 atoms, 49 k-points): 8 s on 4 vCPUs (AMD EPYC).", "Our DFT code, HSE06 single point (10 atoms, 49 k-points): 19 s on 16 vCPUs (Intel Xeon).", "Our DFT code, r²SCAN single point with band energies (10 atoms, 100 k-points, bands at 4 k-points): 6 s on 4 vCPUs (AMD EPYC).", "Our DFT code, r²SCAN DFPT Γ-point phonons, permittivity and Born charges with their ground state (10 atoms, 100 k-points, further k-points of its own for the field's response): 55 s on 16 vCPUs (AMD EPYC).", "pydefect, finite-size charge corrections, 21 runs: 1 to 5 s each on 4 vCPUs (AMD EPYC), summing to 61 s.", "Its runs, timed or not, include those on the perfect crystal, and any on an element, but not those behind its hull of competing phases."]}}